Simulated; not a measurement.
{"formula": "Au2HfAl", "space_group": "Fm-3m", "property": "relaxed structure and ground state", "method": {"name": "r²SCAN-L", "program": "VASP 6.6.1", "in_general": "The crystal is relaxed with density functional theory in VASP, a plane-wave PAW code, using r²SCAN-L, a meta-GGA functional that takes the density's Laplacian in place of the orbitals' kinetic energy, with spin. DFT starts from a learned potential's guess (PET-MAD or PET-OMat) where that lies near the starting structure, and from the starting structure too where the guess goes far. A few collinear magnetic orders are tried wherever a moment survives, and the relaxation keeps the starting symmetry unless such an order lowers it. All this is at 0 K, for perfectly ordered crystals, without zero-point energy, spin–orbit coupling, a Hubbard U or long-range dispersion forces. VASP gives the energies, forces and stresses, and our own optimiser moves the atoms and the cell, with the stress corrected for the finite cutoff. With moments it converges badly in VASP at these settings. In our tests on 16 small magnets a tenth of its runs failed, and only four crystals had a result after four or more hours on 16 CPUs. Four elements that it doesn't take here converged in it to energies that seem too low by over 0.1 eV per atom, and a compound could do the same.", "caveats": ["In our tests this functional took one or more elements, which it isn't run on, to energies that seem too low by over 0.1 eV per atom. A compound could do the same."]}, "structure": {"cell": {"a": 6.602}, "sites": [["Au", "8c", 0.25, 0.25, 0.25], ["Hf", "4a", 0, 0, 0], ["Al", "4b", 0.5, 0.5, 0.5]], "relaxed_in": "r²SCAN-L", "starting_structure": "a calculated one from the Materials Project", "before_relaxation": {"space_group": "Fm-3m", "cell": {"a": 6.624}, "sites": [["Au", "8c", 0.25, 0.25, 0.25], ["Hf", "4a", 0, 0, 0], ["Al", "4b", 0.5, 0.5, 0.5]]}}, "values": {"volume_Å3_per_atom": 17.98, "density_g_per_cm3": 13.84, "formation_energy_eV_per_atom": -0.423, "band_gap_eV": 0.0, "magnetic_order": "none"}, "notes_on_the_results": {"notes": ["Relaxed Au₂HfAl: space group Fm-3m, 4 atoms in the primitive cell, 17.98 Å³ per atom, 13.84 g/cm³", "Neighbours: Au has 4 Hf at 2.86 Å, 4 Al at 2.86 Å and 6 Au at 3.30 Å. Hf has 8 Au at 2.86 Å and 6 Al at 3.30 Å. Al has 8 Au at 2.86 Å and 6 Hf at 3.30 Å.", "Formation energy: −0.423 eV per atom, from fcc Au (space group Fm-3m), hcp Hf (space group P6_3/mmc) and fcc Al (space group Fm-3m).", "Magnetism: no moments. No lower state came from starting with parallel spins.", "Band gap (r²SCAN-L): none, so it is a metal. The density of states at the Fermi level, averaged over about 0.1 eV, is 0.32 per eV per atom."]}, "run_times": {"this_calculation": ["VASP, r²SCAN-L single point, 3 runs (4 atoms, light settings): from 76 s (7×7×7 k-mesh) to 3.1 min (7×7×7 k-mesh, spin-polarised) on 4 vCPUs (AMD EPYC), summing to 7.0 min.", "The learned potential PET-OMat, finite-difference Hessian to precondition DFT's relaxation, 2 runs (4 atoms): 8 to 12 s each on 4 vCPUs (AMD EPYC).", "VASP, r²SCAN-L relaxation (4 atoms, 7×7×7 k-mesh, 3 steps): 4.7 min on 4 vCPUs (AMD EPYC).", "VASP, r²SCAN-L relaxation (4 atoms, 12×12×12 k-mesh, 3 steps): 3.7 min on 16 vCPUs (AMD EPYC).", "VASP, r²SCAN-L single point with band energies (4 atoms, 9×9×9 k-mesh, bands at 68 k-points): 3.5 min on 4 vCPUs (AMD EPYC).", "Together these used 2.0 vCPU-hours."]}}